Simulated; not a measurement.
{"formula": "RbHSeO4", "space_group": "P1", "property": "orbital make-up of the electronic states", "method": {"name": "r²SCAN, with Löwdin's projections of the states", "program": "our DFT code", "known_error": "In our tests on 61 crystals, our DFT code and VASP agreed within 0.05 eV on a centre and 1 point on a share nine times in ten, but another choice of orbitals often changes a share by 10 to 60% of itself, and typically moves a centre by 0.1 eV, or by 0.3 for an early metal's d and 0.7 for a metal's p."}, "notes": ["Our DFT code projects the states on free atoms' orbitals, made orthogonal by Löwdin's method, and our own script averages over energy, so counts and shares are approximate.", "A shell's centre is the mean energy of the middle 80% of its filled states, over all its element's atoms, and its marks are the means around their 10% and 90% points. Its count includes its share of the bonds, so a formally empty shell has one too.", "What a shell has below the lowest energy that is counted, as in the 2s bands of N, O and F, is left out, so its count can be short.", "Energies are from the valence-band top, and states are counted down to −12 eV, or −17 for Rb 4p. A shell may have gaps between its marks, so its centre is a mean and needn't be a level. Weight in a distant band can pull a mark far out, and the centre too.", "The shares of the highest filled and the lowest empty state are means over any states that are degenerate with them. Those within 0.3 eV can differ, since a flatter band nearby can outweigh that state.", "These states are calculated without spin–orbit coupling, which would split Rb 4p and Se 4p.", "The remaining notes are on the crystal's structure and ground state.", "The gap in r²SCAN is typically 20 to 30% too narrow, by our tests."], "caution": "Some of these results are doubtful; see the notes after them.", "values": {"filled_shells": {"Rb 4p": {"electrons_per_atom": 6.0, "centre_eV": -7.65, "lower_mark_eV": -7.7, "upper_mark_eV": -7.4}, "H 1s": {"electrons_per_atom": 0.4, "centre_eV": -6.98, "lower_mark_eV": -9.9, "upper_mark_eV": -3.4}, "Se 4p": {"electrons_per_atom": 1.5, "centre_eV": -4.91, "lower_mark_eV": -7.1, "upper_mark_eV": -2.9}, "O 2p": {"electrons_per_atom": 4.9, "centre_eV": -1.94, "lower_mark_eV": -6.0, "upper_mark_eV": -0.2}}, "shares_within_0.3_eV_of_the_valence_band_top_percent": {"O 2p": 99, "the rest": 1}, "shares_within_0.3_eV_of_the_conduction_band_bottom_percent": {"O 2p": 32, "H 1s": 3, "the rest": 65}, "shares_of_the_highest_filled_state_percent": {"O 2p": 99, "the rest": 1}, "shares_of_the_lowest_empty_state_percent": {"O 2p": 29, "H 1s": 2, "the rest": 69}}, "structure": {"cell": {"a": 4.617, "b": 7.559, "c": 10.604, "alpha": 69.17, "beta": 78, "gamma": 89.4}, "sites": [["Rb", "1a", 0, 0, 0], ["Rb", "1a", 0.1477, 0.3322, 0.3402], ["Rb", "1a", 0.5763, 0.761, 0.6707], ["H", "1a", 0.1231, 0.3748, 0.6787], ["H", "1a", 0.4371, 0.3845, 0.9862], ["H", "1a", 0.7098, 0.7003, 0.356], ["Se", "1a", 0.2726, 0.8432, 0.3348], ["Se", "1a", 0.5848, 0.2514, 0.6674], ["Se", "1a", 0.8719, 0.507, 0.0056], ["O", "1a", 0.038, 0.6936, 0.8786], ["O", "1a", 0.0446, 0.7368, 0.2797], ["O", "1a", 0.1022, 0.3446, 0.0611], ["O", "1a", 0.1042, 0.9061, 0.461], ["O", "1a", 0.288, 0.3599, 0.7325], ["O", "1a", 0.4807, 0.0121, 0.2083], ["O", "1a", 0.4957, 0.6669, 0.4095], ["O", "1a", 0.5061, 0.1931, 0.5445], ["O", "1a", 0.6279, 0.069, 0.7991], ["O", "1a", 0.6509, 0.4052, 0.9317], ["O", "1a", 0.6622, 0.5526, 0.1316], ["O", "1a", 0.8641, 0.4133, 0.6079]], "relaxed_in": "r²SCAN", "starting_structure": "a measured one from the Crystallography Open Database"}, "ground_state": {"method": "r²SCAN", "program": "our DFT code", "energy_above_hull_meV_per_atom": 0, "magnetic_order": "none"}, "notes_on_the_results": {"notes": ["The highest energy at which Rb 4p holds most of the states is −7.55 eV, and the next band begins 0.65 eV above that.", "The rest of the states lies in shells that aren't named, such as most elements' outer s, or in no orbital, as between the atoms. At the conduction-band bottom it is so large that the named shells are a poor description. Most metals' empty p shells aren't projected on, so their neighbours' counts and shares take in part of that weight."]}, "run_times": {"this_property": ["Our DFT code, r²SCAN single point with density of states (21 atoms, 72 k-points, 576-point k-mesh for the density of states): 1.9 min on 16 vCPUs (AMD EPYC)."]}}